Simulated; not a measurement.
{"formula": "Sb2O3", "space_group": "Pccn", "property": "point defect", "of": {"defect": "interstitial Li"}, "method": {"name": "HSE06 supercell at one k-point, with the atoms held where r²SCAN left them after a search in PBEsol, and corrected for its size", "program": "VASP 6.6.1, with our DFT code for the band gap and the permittivities, and pydefect 0.10.1 for the correction", "known_error": "This sort of defect wasn't checked systematically, but donors' levels deeper than 0.1 eV were 0.3 eV from measured ones on average, and anion vacancies' 0.5 eV."}, "notes": ["Only its likeliest places were calculated, so a lower one may have been missed. Only the nearest neighbours are listed, so longer bonds may be left out.", "The remaining notes are on the crystal's structure and ground state.", "The gap in r²SCAN is typically 20 to 30% too narrow, by our tests."], "caution": "Some of these results are doubtful; see the notes after them.", "structure": {"cell": {"a": 5.029, "b": 12.519, "c": 5.438}, "sites": [["Sb", "8e", 0.0465, 0.1274, 0.1786], ["O", "4c", 0.25, 0.25, 0.5247], ["O", "8e", 0.152, 0.0592, 0.8567]], "relaxed_in": "r²SCAN", "starting_structure": "a measured one from the Crystallography Open Database"}, "values": {"host_band_gap_eV": 3.19, "stable_charges": [1, 0], "further_charges_may_be_stable": true, "transition_levels": [{"charges": "+1/0", "above_valence_band_eV": null, "below_conduction_band_eV": null}]}, "ground_state": {"method": "r²SCAN", "program": "our DFT code", "energy_above_hull_meV_per_atom": 0, "magnetic_order": "none"}, "notes_on_the_results": {"notes": ["Charges from +1 to −1 were calculated, in a supercell of 80 atoms whose images lie 10.9 Å apart. There, at one mean-value k-point, away from Γ, VASP relaxed nine defect structures with PBEsol, and then, with r²SCAN, the best at each charge that the defect held. A relaxation stops, often at its first step in the second functional, once it is predicted to gain under 4 meV more in the first or 8 meV in the second, and that gain is counted. One that runs out of steps may have up to 50 meV left. The size correction (after Kumagai and Oba) uses a static permittivity taken as 13 to over 200 by axis. In our DFT code's perturbation theory with r²SCAN a polar vibration is too near zero in frequency to fix the permittivity, and that vibration is taken as real and very soft.", "VASP then ran HSE06 on two of the defect's structures and on the perfect cell, with the atoms held. Those are the states that were stable in r²SCAN or might become so, and the hybrid hasn't tested any other charge. The valence-band top is the perfect cell's highest level, moved by r²SCAN's step from its k-point to the true top, and the gap of 3.2 eV is HSE06's by our DFT code. These values leave out spin–orbit coupling, which hardly changes the ground state's gap.", "As the Fermi level rises through the gap, the defect's charge goes from +1 to 0. (+1/0) isn't settled: at a charge of 0, the study in r²SCAN, with self-interaction taken out, traps its electron, and the hybrid binds it less than that study does, and by under 0.6 eV if at all, on a structure from that study. It isn't known whether the defect can turn negative.", "Counting from the valence-band top, the study from r²SCAN's energies, in the same gap, has (+1/0) at 2.69 eV. That study's energy at a charge of 0 isn't plain r²SCAN's, whose self-interaction tends to spread a carrier. The trapped electron's energy is taken from its orbital, as calculated in the same structure without that carrier. Not all of that study's levels are settled.", "At a charge of +1, it has 4 O at 1.94 to 2.07 Å.", "With self-interaction taken out, the study in r²SCAN traps an electron 0.50 eV from the conduction-band bottom, at a charge of 0. Methods can differ by half an eV or more on such a carrier, even on one structure.", "These further numbers aren't settled. A state at a charge of 0 isn't counted, since a carrier is bound less than in r²SCAN with its self-interaction taken out. If it is counted, then by HSE06's own states, at +1 and 0, (+1/0) lies 0.19 eV below the conduction-band bottom.", "No starting structure put a second electron into the first one's distortion, so a state with two may lie lower than any here, which would deepen its level or add one.", "HSE06 often makes so wide a gap too narrow, by a few tenths of an eV or, in the widest, by over 2 eV, so levels may lie further from one edge or both than is given, and one just inside the true gap may be missed.", "Another form of this crystal is 2 meV per atom lower, so this one may be unstable to a distortion that this supercell can't hold.", "The remaining notes are on the crystal's structure and ground state.", "The crystal's relaxation moved far from the starting structure."]}, "run_times": {"this_property": ["Our DFT code, r²SCAN single point, 2 runs (20 atoms): 8 s (36 k-points) and 15 s (120 k-points) on 4 vCPUs (AMD EPYC).", "Our DFT code, HSE06 single point (20 atoms, 36 k-points): 53 s on 16 vCPUs (AMD EPYC).", "Our DFT code, r²SCAN single point with band energies (20 atoms, 64 k-points, bands at 4 k-points): 12 s on 4 vCPUs (AMD EPYC).", "Our DFT code, r²SCAN DFPT Γ-point phonons, permittivity and Born charges with their ground state (20 atoms, 48 k-points, further k-points of its own for the field's response): 69 s on 16 vCPUs (AMD EPYC).", "Our DFT code, r²SCAN DFPT Γ-point phonons with their ground state (20 atoms, 160 k-points): 1.7 min on 16 vCPUs (AMD EPYC).", "pydefect, finite-size charge corrections, 16 runs: 3 to 6 s each on 4 vCPUs, summing to 65 s.", "Its runs, timed or not, include those on the perfect crystal, and the semilocal search for the defect's structures."]}}